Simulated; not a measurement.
{"property": "capture of carriers at a defect's level", "host": "α-quartz SiO₂", "formula": "SiO2", "space_group": "P3_221", "defect": "As on a site of Si next to P on a site of Si", "symbol": "As_Si–P_Si", "level": "(0/-1)", "series": ["Capture at the levels of As_Si–P_Si in α-quartz SiO₂", "Capture at the (0/-1) level of As_Si in α-quartz SiO₂, alone and with a neighbouring defect", "Capture at the (0/-1) level of P_Si in α-quartz SiO₂, alone and with a neighbouring defect"], "method": "Every value is calculated by DFT, and not measured, in our plane-wave PAW DFT code. Each is under its method's name: the screened hybrid HSE06; DD-r²SCAN, which is r²SCAN with a share of 1/ε∞ = 0.417 of unscreened exact exchange; the middle-range hybrid HISS; or plain r²SCAN, whose gap is too narrow. The cell has 144 sites, on r²SCAN's lattice, with one mean-value k-point and smooth cutoffs centred on 510 eV (HSE06 and HISS) and 540 eV (DD-r²SCAN and r²SCAN). Each charge's start came from a search of many sites, shapes and spins in r²SCAN and HSE06, on an earlier build. HSE06 relaxed those starts. To find two states that a downhill path joins, one charge's structure is then given the other charge and relaxed. Each method relaxed both states at those spins, and followed each along the line through the minima, with closed shells kept unpolarised. Lower electronic states were searched for at both minima's structures, and not at the other points. The points take a looser SCF tolerance than the default, which moved a test's energy by under 0.2 meV. Where the carrier leaves its orbital on the defect, the difference of the two curves is extended as a straight line. Levels have Kumagai and Oba's correction (Phys. Rev. B 89, 195205), and count from that method's own band edges. The ions beyond the cell are added, as a second vibration that a point charge displaces, to the relaxation energies, Huang–Rhys factors, light, barriers and cross-sections. Cross-sections follow Alkauskas, Yan and Van de Walle (Phys. Rev. B 90, 075202), on each method's anharmonic curves. All take HSE06's electron–phonon coupling with the bands within 26 meV of the edge, uncorrected for the cell's charge, and a point charge's Sommerfeld factor at HSE06's harmonic mean mass. That analysis is by our own code. There is no spin–orbit coupling, dispersion term, vibrational entropy or narrowing of the gap by vibrations.", "lab_check": {"result": "This kind missed most of the marks that were set before it was compared with measurements. Only its levels passed. The figures are HSE06's, mostly for Si, Ge and GaN, and no gate oxide or silicon nitride was checked.", "levels": "Passed in HSE06 and DD-r²SCAN, and missed in the other two. 55 of 57 were found, and missed by 0.13 eV on average (10% of the gap), and by up to 0.67. DD-r²SCAN's missed by 0.13, HISS's by 0.18 and r²SCAN's by 0.28. Differences within a host missed by 0.14 eV, which is 90% of their mean size, though those over 0.2 eV had the right sign in 93% of pairs. The only three in oxides (Ga₂O₃ and ZnO) were all about 0.4 eV too shallow (34 to 71% of their depth). HSE06's gaps of GaN and AlN are 8% too narrow, and the other hybrids' 5 to 16% too wide. Oxides' gaps may be further off.", "relaxation_energies": "Missed. 20 were too large by 0.17 eV on average (53% of the measured mean), as an offset and not a factor, and the other hybrids' were larger still. In GaN about 0.07 eV of that comes from how the measured ones are defined. Changes within a host were good to 28%, and those over 0.1 eV had the right sign in 96% of pairs. Ten phonon energies were 37% too low, largely as they leave out the ions beyond the cell.", "light": "Missed. All 16 energies were too low, by 0.45 eV on average (17%; DD-r²SCAN's missed by 12% and HISS's by 11%) and by up to 1.3 in ZnO, though changes over 0.2 eV within a host all had the right sign. Ten widths in GaN were within 11% on average, but their order was unreliable.", "cross_sections": "Missed badly. 30 of 44 got a value. The 16 that release under three times their relaxation energy were off by a median factor of 10, and by up to 10⁵. The other 14 were off by a median factor of about 6,000, and by up to 10¹⁰ or more, nearly all too low, as were all 7 at attractive centres.", "barriers": "Missed. The cross-sections' own had a value for only 11, which missed by 0.02 eV on average, or as much as their size. Of the 16 classical barriers on the curves, 8 were under 0.1 eV, and the rest were 0.12 to 2.3 eV. So a high barrier or a small cross-section here doesn't show that the real capture is slow."}, "known_error": "A random sample, of 69 levels of 25 defects, was repeated in HSE06 in a cell about twice as large, at one k-point. In gaps over 2 eV the levels moved by 0.3% of the gap on average, the relaxation energies by 1.5% of their mean and the barriers by 5% of theirs. In narrower gaps those were 1.3%, 7% and 27%, the last mostly in a few cases. Cross-sections typically moved under twofold, but at worst by over 10⁵ (in Ge). By the later, fuller set of those repeats, about one in nine distances between the minima, and one in seven Huang–Rhys factors, moved by 10% or more. Searching 26 crossings in all coordinates changed their barriers by about 20% of their mean, and lowered 5 by over 0.1 eV. In a small cell, VASP's HSE06 repeated 172 sums of the two relaxation energies to 0.3% of their mean in the wider gaps, and to 0.5% in the narrower. In one more it ended in another electronic state, and was 55% higher. A barrier that rests on an extended curve is rough. Searching 61 defects again, with three times the random moves, found a lower state at 7 of their 183 stable charges (4%).", "definitions": "Q is the mass-weighted distance along the straight line from the higher charge's minimum (x = 0) to the lower's (x = 1). A charge's relaxation energy is its energy at the other's structure above its own minimum. Its phonon energy is from the cell's curvature along Q about that minimum, and its Huang–Rhys factor counts the phonons in its relaxation. A barrier on the curves is the least classical energy at which the two states meet, with the carrier at its band's edge. Tunnelling or a crossing off the line can make a real activation energy far lower, and a repulsive centre's field adds to it. Marcus's is (released − λ)²/4λ, for the mean relaxation energy λ, where the two are within twofold. A capture is inverted if it releases more than the final charge's relaxation energy. Light's energies are vertical ones, between the level and that band's edge. They're given where they lie in the gap and both charges keep the carrier on the defect, and don't show that it glows. A width is at half height, for a Gaussian. It takes one vibration along the line for all those in the cell, and so is narrower than they would give wherever soft and stiff ones both take part. A cross-section is for direct capture by many phonons alone, into one final structure, and is the coefficient over √(3kT/m), with the density-of-states mass. It leaves out capture through excited or hydrogen-like states, other vibrations, Auger capture and light, so a real one can be far larger. The carrier is taken to be in its band, though many oxides trap holes by themselves. A host's atom between the sites, with an empty site beside it, has sometimes just swung aside by about 1 Å, with its bonds whole. A small v is a vacancy.", "notes_with_values_in_HSE06_unless_they_name_another_method": ["Some of these results are doubtful; see the notes after them."], "band_gap_eV": {"HSE06": 7.82, "DD-r²SCAN": 10.58, "HISS": 8.97, "r²SCAN": 6.61}, "level_above_valence_band_eV": {"HSE06": 7.37, "DD-r²SCAN": 9.04, "HISS": 8.13, "r²SCAN": 6.41}, "distance_between_the_minima_u½Å": {"HSE06": 10.78, "DD-r²SCAN": 12.77, "HISS": 12.79, "r²SCAN": 10.49}, "longest_move_of_an_atom_Å": {"HSE06": 0.76, "DD-r²SCAN": 1.32, "HISS": 1.32, "r²SCAN": 0.74}, "part_of_each_relaxation_energy_from_ions_beyond_the_cell_eV": 0.33, "states": [{"charge": 0, "net_spin_μB": 0, "structure_in_HSE06": "One O lies between the sites, with 1 P at 1.46 Å, 5 O at 2.45 to 3.10 Å and 1 As at 2.51 Å. One P lies 0.38 Å from a 4-fold site of Si, with 4 O at 1.46 to 1.56 Å. One As lies on a 4-fold site of Si, with 3 O at 1.77 to 1.81 Å. A 2-fold site of O is empty, 1.11 Å from the O, 1.84 Å from the P and 1.53 Å from the As.", "relaxation_energy_eV": {"HSE06": 2.77, "DD-r²SCAN": 2.72, "HISS": 2.74, "r²SCAN": 2.64}, "phonon_energy_meV": {"HSE06": 23, "DD-r²SCAN": 37, "HISS": 36, "r²SCAN": 22}, "Huang_Rhys_factor": {"HSE06": 110.0, "DD-r²SCAN": 67.0, "HISS": 70.0, "r²SCAN": 110.0}}, {"charge": -1, "net_spin_μB": 1, "structure_in_HSE06": "One P lies on a 4-fold site of Si, with 4 O at 1.45 to 1.57 Å. One As lies 0.81 Å from a 4-fold site of Si, with 3 O at 1.82 to 2.07 Å. Those two atoms are 3.87 Å apart.", "relaxation_is_a_rough_one_from_an_extended_curve_in": "HSE06, DD-r²SCAN, HISS and r²SCAN", "relaxation_energy_eV": {"HSE06": 3.04, "DD-r²SCAN": 4.58, "HISS": 4.27, "r²SCAN": 2.97}, "phonon_energy_meV": {"HSE06": 21, "DD-r²SCAN": 34, "HISS": 33, "r²SCAN": 20}, "Huang_Rhys_factor": {"HSE06": 130.0, "DD-r²SCAN": 130.0, "HISS": 120.0, "r²SCAN": 130.0}}], "electron_capture": {"reaction": "As_Si–P_Si(0) + e⁻ → As_Si–P_Si(-1)", "centre": "neutral", "energy_released_eV": {"HSE06": 0.45, "DD-r²SCAN": 1.54, "HISS": 0.84, "r²SCAN": 0.2}, "barrier_rests_on_an_extended_curve_in": "DD-r²SCAN and r²SCAN", "barrier_on_the_curves_eV": {"HISS": "not found, as too few points count"}, "Marcus's_barrier_eV": {"HSE06": 0.52, "DD-r²SCAN": 0.3, "HISS": 0.51, "r²SCAN": 0.61}, "absorbed_light_that_frees_the_carrier_eV": {"HSE06": 3.22, "DD-r²SCAN": 4.26, "HISS": 3.59, "r²SCAN": 2.84}, "direct_multiphonon_cross_section_at_300_K_cm²": {"HSE06": "under 1e-24", "r²SCAN": "under 1e-24"}, "in_HSE06": {"coupling_eV_per_u½Å": 0.011, "coupling_taken_at": "As_Si–P_Si(-1)", "Sommerfeld_factor_at_300_K": 1.0}}, "hole_capture": {"reaction": "As_Si–P_Si(-1) + h⁺ → As_Si–P_Si(0)", "centre": "attractive", "energy_released_eV": {"HSE06": 7.37, "DD-r²SCAN": 9.04, "HISS": 8.13, "r²SCAN": 6.41}, "barrier_on_the_curves_eV": {"HSE06": "over 2.5", "DD-r²SCAN": "over 2.5", "HISS": "over 2.5", "r²SCAN": "over 2.5"}, "Marcus's_barrier_eV": {"HSE06": 1.72, "DD-r²SCAN": 1.99, "HISS": 1.53, "r²SCAN": 1.16}, "emitted_light_eV": {"HSE06": 4.6, "DD-r²SCAN": 6.32, "HISS": 5.39, "r²SCAN": 3.77}, "its_width_at_0_K_eV": {"HSE06": 0.55, "DD-r²SCAN": 0.53, "HISS": 0.52, "r²SCAN": 0.55}, "doubts_on_the_cross_section": "An attractive centre often captures much faster through its hydrogen-like states.", "direct_multiphonon_cross_section_at_300_K_cm²": {"HSE06": "under 1e-24", "r²SCAN": "under 1e-24"}, "in_HSE06": {"coupling_eV_per_u½Å": 0.0045, "coupling_taken_at": "As_Si–P_Si(-1)", "Sommerfeld_factor_at_300_K": 63.0}}, "agreement_between_methods": {"the_level_lies": {"in the gap's upper half": "HSE06, DD-r²SCAN, HISS and r²SCAN"}, "the_lower_barrier_on_the_curves_is": {"the electron's": "HSE06, DD-r²SCAN and r²SCAN"}, "the_electron's_capture_is": {"not inverted": "HSE06, DD-r²SCAN, HISS and r²SCAN"}, "the_hole's_capture_is": {"inverted": "HSE06, DD-r²SCAN, HISS and r²SCAN"}, "range_of_λ_among_the_hybrids_as_percent_of_its_mean": 22}, "atoms_in_HSE06": {"orbital_that_takes_the_carrier": "By Löwdin's projections at x = 0.43 and one k-point, which can make like atoms differ, it has 58% on As1 (mostly p), 11% on O5 (mostly p) and 6% on O7 (mostly p), and 7% on the half of the atoms that is furthest from the defect.", "bonds_and_near_distances_that_change_most_Å_from_0_to_-1": ["O5–As1 1.769 → 2.068", "O7–As1 1.809 → 1.935", "Si1–O7 1.619 → 1.568", "O6–As1 1.774 → 1.819", "O5–Si2 1.606 → 1.573", "O8–Si2 1.607 → 1.638"], "columns": "atom | place at x = 0, in Å from the defect's middle | move to x = 1, in Å | moments at x = 0 and 1, in μB | Bader charges likewise", "nearest_atoms": ["O1 | 0.34 0.74 0.35 | -0.09 -0.40 -0.40 | 0.00 0.04 | -1.53 -1.53", "P1 | 1.09 -0.28 1.07 | -0.05 -0.13 -0.16 | 0.00 0.01 | 3.90 3.89", "As1 | -1.35 -0.43 -1.08 | -0.52 0.00 -0.55 | 0.00 0.66 | 1.98 1.32", "O2 | 1.51 0.28 2.45 | -0.22 0.09 -0.21 | 0.00 0.00 | -1.64 -1.65", "O3 | 0.39 -1.63 1.43 | 0.09 -0.14 0.00 | 0.00 0.00 | -1.64 -1.64", "O4 | 2.37 -0.77 0.31 | 0.08 -0.04 0.05 | 0.00 0.00 | -1.64 -1.64", "O5 | -2.16 1.04 -1.63 | -0.40 0.46 0.28 | 0.00 0.05 | -1.49 -1.54", "O6 | -2.56 -0.92 0.12 | 0.05 0.02 -0.12 | 0.00 0.05 | -1.49 -1.48", "O7 | -1.81 -1.59 -2.39 | 0.01 -0.71 0.27 | 0.00 0.06 | -1.48 -1.52", "Si1 | -0.64 -2.61 -2.84 | 0.17 -0.19 0.07 | 0.00 0.02 | 3.33 3.33", "Si2 | -3.06 1.70 -2.79 | -0.17 0.22 0.08 | 0.00 0.02 | 3.34 3.31", "O8 | -4.02 0.60 -3.45 | -0.14 0.22 -0.01 | 0.00 0.03 | -1.67 -1.69"]}, "curves_in_HSE06": {"columns": "x | Q in u½Å | the cell's energy in eV above its own minimum, of As_Si–P_Si(0) | of As_Si–P_Si(-1). Brackets mark a point that the curve leaves out, as one charge's electrons are changing their state there or before it, and a dash one that wasn't obtained.", "points": ["-0.50 | -5.42 | 2.621 | –", "-0.38 | -4.11 | 1.420 | (2.334)", "-0.26 | -2.82 | 0.623 | (1.632)", "-0.15 | -1.63 | 0.194 | (1.230)", "0.00 | 0.00 | 0.000 | (1.052)", "0.14 | 1.54 | 0.135 | (1.186)", "0.29 | 3.08 | 0.459 | (1.417)", "0.43 | 4.62 | 0.859 | 1.300", "0.57 | 6.16 | 1.246 | 0.871", "0.71 | 7.70 | 1.598 | 0.442", "0.86 | 9.24 | 1.963 | 0.124", "1.00 | 10.78 | 2.437 | 0.000", "1.16 | 12.46 | 3.184 | 0.172", "1.29 | 13.89 | 4.056 | 0.610", "1.43 | 15.44 | 5.266 | 1.401", "1.59 | 17.09 | 6.846 | 2.596"]}, "host_crystal": {"primitive_cell_Å": ["4.9192 0.0000 0.0000", "-2.4596 4.2602 0.0000", "0.0000 0.0000 5.4160"], "supercell_matrix": [[-2, 1, 0], [-2, -3, 0], [2, 1, 2]], "nearest_image_Å": 13, "means_over_directions_in_r²SCAN": {"optical_permittivity": 2.4, "static_permittivity": 4.5, "mean_longitudinal_optical_phonon_meV": 124}, "masses_of_one_band_and_valley_in_HSE06": {"electron": {"density_of_states": 0.49, "harmonic_mean": 0.49}, "hole": {"density_of_states": 4.2, "harmonic_mean": 3.0}}}, "notes_on_the_results": {"notes_with_values_in_HSE06_unless_they_name_another_method": ["As_Si–P_Si(-1) is never the lowest charge (a negative U), by at least 0.53 eV: 0 and -2 are equal at 6.84 eV from the valence band's edge.", "In HSE06 and r²SCAN an atom moves by over 0.6 Å, so one straight vibration describes the change only roughly.", "In DD-r²SCAN and HISS an atom ended over 0.25 Å from its start, so the values are for another structure than HSE06's.", "In DD-r²SCAN and HISS a curve has a hump between the minima, so the straight line is a poor path, and its barriers, phonon energies and cross-sections may be far off.", "In r²SCAN the bound on the hole's barrier holds only on this straight line. Two parabolas with the mean relaxation energy would cross at under half that height, so a bent path may be far lower.", "A level that involves a strongly relaxed state can depend on the cell. "]}, "run_times": ["HSE06 relaxation and search for lower electronic states in our DFT code, 3 runs (144 atoms): 20 to 23 s each on one H100.", "HSE06 in our DFT code: both charges' relaxations, the points of both curves, and the searches for lower electronic states (144 atoms): 142 s on one H100.", "HSE06 relaxation of the perfect supercell, and band edges in the primitive cell, in our DFT code (144 atoms): 15 s on one H200.", "HSE06 electron–phonon couplings with the band edges in our DFT code (144 atoms): 79 s on one H100.", "DD-r²SCAN in our DFT code: both charges' relaxations, the points of both curves, and the searches for lower electronic states (144 atoms): 273 s on one H100.", "DD-r²SCAN relaxation of the perfect supercell, and band edges in the primitive cell, in our DFT code (144 atoms): 14 s on one H200.", "HISS in our DFT code: both charges' relaxations, the points of both curves, and the searches for lower electronic states (144 atoms): 223 s on one H100.", "HISS relaxation of the perfect supercell, and band edges in the primitive cell, in our DFT code (144 atoms): 24 s on one H200.", "r²SCAN in our DFT code: both charges' relaxations, the points of both curves, and the searches for lower electronic states (144 atoms): 716 s on 32 vCPUs (AMD EPYC 9755).", "r²SCAN relaxation of the perfect supercell, and band edges in the primitive cell, in our DFT code (144 atoms): 10 s on 32 vCPUs (AMD EPYC)."]}